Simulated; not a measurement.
{"series": "Pairs of a vacancy of Te with a defect on a site of Cd in zinc-blende CdTe, at the charge +1", "what_changes": "the partner", "about": "These values are gathered from the members' own records, and the series may have further members that aren't given here. A pair of members is compared in the methods that have both. The methods disagree on it if two put it in opposite orders, each by more than any stated margin, and it's otherwise too close to tell if one is within that margin. Signs are counted likewise. A percentage is null where the mean size is within the margin. Agreement between methods doesn't show that they're right.", "quantities": [{"quantity": "the relaxation volume with the Fermi level tied to the conduction band's edge, in Å³", "methods_and_checks": ["Plane-wave PAW DFT, from supercells' stresses, with each method on its own lattice. Against measurements, and as a share of their mean size, HSE06 missed the volumes of 12 dopants in Si, Ge, GaAs and diamond by 20% on average, the pressure shifts of 16 levels in Si, Ge, GaAs and InP by 19%, and the traceless dipoles of 6 defects in Si and diamond by 26%, with every clear sign right. Most of those levels' shifts are largely the band's own. No other host was checked, and so no oxide or nitride."], "members": [{"member": "Ag on a site of Cd", "HSE06": 39.5, "DD-r²SCAN": 38.2, "r²SCAN": 37.5}, {"member": "In on a site of Cd", "HSE06": 24.4, "DD-r²SCAN": 20.9, "r²SCAN": 19.9}, {"member": "Na on a site of Cd", "HSE06": 43.1, "DD-r²SCAN": 39.7, "r²SCAN": 38.4}], "agreement": {"margin": 0.7, "all methods": {"on_each_member's_sign": {"agree": 3, "disagree": 0}, "on_each_pair's_order": {"agree": 3, "disagree": 0}}, "DD-r²SCAN against HSE06": {"on_each_member's_sign": {"agree": 3, "disagree": 0}, "on_each_pair's_order": {"agree": 3, "disagree": 0}, "mean_difference": -2.73, "mean_absolute_difference_as_percent_of_the_mean_size": 7.7, "mean_absolute_difference_in_changes_between_members_as_percent_of_their_mean_size": 11.8}, "r²SCAN against HSE06": {"on_each_member's_sign": {"agree": 3, "disagree": 0}, "on_each_pair's_order": {"agree": 3, "disagree": 0}, "mean_difference": -3.73, "mean_absolute_difference_as_percent_of_the_mean_size": 10.5, "mean_absolute_difference_in_changes_between_members_as_percent_of_their_mean_size": 14.4}}}]}